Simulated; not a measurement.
{"formula": "Ti3Te2Se2", "space_group": "C2/m", "property": "orbital make-up of the electronic states", "method": {"name": "r²SCAN, with Löwdin's projections of the states", "program": "our DFT code", "known_error": "In our tests on 61 crystals, our DFT code and VASP agreed within 0.05 eV on a centre and 1 point on a share nine times in ten, but another choice of orbitals often changes a share by 10 to 60% of itself, and typically moves a centre by 0.1 eV, or by 0.3 for an early metal's d and 0.7 for a metal's p."}, "notes": ["Our DFT code projects the states on free atoms' orbitals, made orthogonal by Löwdin's method, and our own script averages over energy, so counts and shares are approximate.", "A shell's centre is the mean energy of the middle 80% of its filled states, over all its element's atoms, and its marks are the means around their 10% and 90% points. Its count includes its share of the bonds, so a formally empty shell has one too.", "Energies are from the Fermi level, and states are counted down to −17 eV. A shell may have gaps between its marks, so its centre is a mean and needn't be a level. Weight in a distant band can pull a mark far out, and the centre too.", "Densities of states are of both spins, and are converged to about 5%, except beside narrow peaks and in dips. Those at the Fermi level are averaged over about 0.1 eV, so beside a steep edge they take in its tail.", "The rest of the states lies in shells that aren't named, such as most elements' outer s, or in no orbital, as between the atoms. Most metals' empty p shells aren't projected on, so their neighbours' counts and shares take in part of that weight.", "These states are calculated without spin–orbit coupling, which would split Se 4p and Te 5p.", "The remaining notes are on the crystal's structure and ground state.", "Without a U, r²SCAN can turn an insulating sulfide or selenide with moments into a metal, as r²SCAN did GaV₄S₈ in our tests, though most such metals had no gap in HSE06 either.", "r²SCAN can give a metal moments that are too large, or that the real one lacks, and can choose the wrong order."], "structure": {"cell": {"a": 13.972, "b": 3.782, "c": 6.778, "beta": 117.04}, "sites": [["Ti", "2a", 0, 0, 0], ["Ti", "4i", 0.2538, 0, 0.1929], ["Te", "4i", 0.3666, 0, 0.6886], ["Se", "4i", 0.1168, 0, 0.7886]], "relaxed_in": "r²SCAN", "starting_structure": "a calculated one from the Materials Project"}, "values": {"filled_shells": {"Ti 3d": {"electrons_per_atom": 2.9, "centre_eV": -2.3, "lower_mark_eV": -5.9, "upper_mark_eV": -0.4}, "Te 5s": {"electrons_per_atom": 1.8, "centre_eV": -11.97, "lower_mark_eV": -12.6, "upper_mark_eV": -10.1}, "Te 5p": {"electrons_per_atom": 4.5, "centre_eV": -3.59, "lower_mark_eV": -5.6, "upper_mark_eV": -2.0}, "Se 4p": {"electrons_per_atom": 4.6, "centre_eV": -4.03, "lower_mark_eV": -5.5, "upper_mark_eV": -2.5}}, "states_at_the_fermi_level_per_eV_per_atom": 0.45, "mean_states_per_eV_per_atom_in_ranges_from_the_fermi_level": {"−1.5 to 0 eV": 0.4, "−0.3 to 0 eV": 0.38, "0 to 0.3 eV": 0.6, "0 to 1.5 eV": 1.05}, "shares_at_the_fermi_level_percent": {"Ti 3d": 86, "Te 5p": 6, "Se 4p": 3, "the rest": 4}, "states_at_the_fermi_level_per_eV_per_atom_of_its_element": {"Ti 3d": 0.9, "Te 5s": 0.004, "Te 5p": 0.099, "Se 4p": 0.051}}, "ground_state": {"method": "r²SCAN", "program": "our DFT code", "energy_above_hull_meV_per_atom": 0, "magnetic_order": "ferrimagnetic"}, "notes_on_the_results": {"notes": ["Within 1.5 eV of the Fermi level the density of states, per eV and atom and averaged over about 0.1 eV, is highest (1.49) at +0.55 eV. Within 1.5 eV of the Fermi level it is lowest (0.071) at −1.30 eV."]}, "run_times": {"this_property": ["Our DFT code, r²SCAN single point with density of states (7 atoms, 600 k-points, 3,564-point k-mesh for the density of states, spin-polarised): 1.7 min on 16 vCPUs (AMD EPYC)."]}}